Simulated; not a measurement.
{"formula": "Mg5Pd4Al4", "space_group": "I4/m", "property": "optical response and colour of a metal", "method": {"name": "r²SCAN", "program": "dft", "known_error": "In our tests on 21 metals, its reflectance near 633 nm missed the measured one by 4 percentage points in the median, but by 19 to 28 in copper, TiN and AuAl₂, and in an earlier test by 38 in VN."}, "notes": ["The spectrum is that of independent particles, without local fields or spin–orbit coupling. The free electrons' damping isn't calculated, but taken as 0.1 eV. The transitions between bands are smeared by 0.1 eV, and their lifetimes, which would smooth peaks and dips, are left out.", "A reflectance is a flat surface's at normal incidence, and the colour is that of its mirror reflection in daylight. They and ε are means over polarisations. The film is free-standing and has that mean ε, and the sunlight is AM1.5G. The sphere is far smaller than the wavelength, and a value for a range is a mean over photon energy. The dip is the lowest clear local minimum from 390 to 750 nm, and its place is only rough.", "The lowest plasmon is taken as the first energy at which ε₁ rises through zero with an ε₂ under 2, or under 5 if that zero is sharp. The strongest peak of energy loss can lie far higher. Over 8 eV ε₁ often grazes zero, so the plasmon can be many eV wide, and another zero could have counted. Its energy hasn't been tested against measurement."], "structure": {"cell": {"a": 10.678, "c": 3.927}, "sites": [["Mg", "2a", 0, 0, 0], ["Mg", "8h", 0.2978, 0.3625, 0], ["Pd", "8h", 0.0463, 0.2444, 0], ["Al", "8h", 0.1107, 0.5778, 0]], "relaxed_in": "r²SCAN", "starting_structure": "a calculated one from the Alexandria database"}, "values": {"unscreened_plasma_energy_of_free_electrons_eV": 4.42, "least_unscreened_plasma_energy_over_polarisations_eV": 3.74, "polarisation_of_plasmon_and_onset": "along c", "lowest_plasmon_eV": 13.95, "interband_onset_eV": null, "reflectance_percent": {"450 nm": 71, "550 nm": 66, "633 nm": 70, "650 nm": 71}, "permittivity_at_633_nm": {"ε1": -13, "ε2": 17}, "dip_in_reflectance": {"wavelength_nm": 560, "reflectance_percent": 66}, "interband_ε2": {"0.5 eV": 113, "0.75 eV": 104, "1 eV": 69, "1.25 eV": 41, "1.5 eV": 28, "2 eV": 16, "3 eV": 7.6, "5 eV": 4.3}, "plasmonic_quality_−ε1/ε2_at_633_nm": 0.81, "colour_CIELAB": {"L*": 86, "a*": 2, "b*": -3, "C*": 3}, "sunlight_absorbed_by_an_opaque_piece_percent": 26, "daylight_through_a_10_nm_film_percent": 22, "width_of_hyperbolic_range_eV": 0.0, "absorption_of_a_small_sphere_in_water_um2_per_um3": {"400 to 700 nm": 15, "700 to 1350 nm": 2.8}, "mean_interband_ε2_from_800_to_2500_nm": 70}, "ground_state": {"method": "r²SCAN", "program": "dft", "energy_above_hull_meV_per_atom": 62, "magnetic_order": "none"}, "notes_on_the_results": {"notes": ["The free electrons' plasma energy is 4.42 eV (3.7 across c and 5.5 along c). The plasmon is given for light polarised along c, where the crystal conducts best. With the transitions between bands, the lowest plasmon lies at 13.95 eV, where that polarisation's ε₁ rises through zero and ε₂, with the free electrons' part, is 0.93.", "For light polarised along c, the ε₂ of the transitions between bands is already over 1 at 0.3 eV, the lowest energy that is looked at, so no onset is given. A clear window, in which it stays under 1 just above the plasmon, is looked for only where the plasmon lies under 5 eV.", "At 633 nm, depending on the polarisation, it reflects 69% across c and 71% along c, a contrast of 2 points.", "The absorption of a small sphere of it in water has no strong, clear peak between 0.5 and 5 eV, but rises to 124 μm² per μm³ by 5 eV. The sphere's plasmon needs ε₁ near −3.5 and a small ε₂.", "From 0.40 eV to 0.61 eV, ε₁ is negative for one polarisation and positive for another. But to count as hyperbolic it has to be larger in size than ε₂ in both, and no such range is 0.05 eV wide. Within that stretch it comes nearest at 0.50 eV, where ε is 17 + 136i across c and −81 + 111i along c."]}, "run_times": {"this_property": ["r²SCAN single point with independent-particle optics (13 atoms, 324 k-points, 162-point k-mesh for the optics, 156 bands, k·p interpolation between the k-points): 1.7 min on 4 vCPUs (AMD EPYC)."]}}